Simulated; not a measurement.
{"formula": "Pd6Au2Si", "space_group": "Amm2", "property": "plasma frequency and Fermi velocity", "method": {"name": "r²SCAN", "program": "The DFT code and BoltzTraP2 26.3.1", "known_error": "In our tests on 28 metals, its plasma frequencies missed the measured ones by 13% in the median and were mostly too high, most of all in the magnets Fe and FeSn, at 1.7 and 2.6 times the measured."}, "notes": ["BoltzTraP2 interpolated the bands from 258 irreducible k-points. The sums over the Fermi surface are at 300 K, without spin–orbit coupling. The plasma frequency is Drude's, unscreened. All electrons are taken to have one mean free path λ, which isn't calculated. Correlations that make electrons heavier are left out."], "structure": {"cell": {"a": 2.87, "b": 12.833, "c": 7.549}, "sites": [["Pd", "2a", 0, 0, 0], ["Pd", "2b", 0.5, 0, 0.3325], ["Pd", "4d", 0, 0.1177, 0.582], ["Pd", "4e", 0.5, 0.1751, 0.8943], ["Au", "4d", 0, 0.1755, 0.2154], ["Si", "2b", 0.5, 0, 0.7434]], "relaxed_in": "r²SCAN", "starting_structure": "a calculated one from the Alexandria database"}, "values": {"plasma_frequency_eV": 5.0, "rms_fermi_velocity_1e5_m_per_s": 6.39, "resistivity_times_mean_free_path_1e-16_ohm_m2": 12.9, "lowest_plasma_frequency_eV": 4.03, "highest_plasma_frequency_eV": 6.34, "resistivity_times_mean_free_path_along_best_axis_1e-16_ohm_m2": 7.71, "resistivity_times_mean_free_path_along_worst_axis_1e-16_ohm_m2": 20.8}, "ground_state": {"method": "r²SCAN", "program": "dft", "energy_above_hull_meV_per_atom": 42, "magnetic_order": "none"}, "notes_on_the_results": {"notes": ["The plasma frequency is 6.34 eV along a, 4.32 along b and 4.03 along c, with a root mean square of 5.00. On their own k-mesh, these sums have 0.36 states per eV and atom at the Fermi level.", "The resistivity times λ is 7.71 × 10⁻¹⁶ Ω m² along a, 18.2 along b and 20.8 along c, with a harmonic mean of 12.9."]}, "run_times": {"this_property": ["r²SCAN single point with band energies (9 atoms, 294 k-points, bands at 100 k-points): 52 s on 4 vCPUs (AMD EPYC).", "r²SCAN single point with band energies, 2 runs (9 atoms, 294 k-points): 12 s (bands at 258 k-points) and 31 s (bands at 320 k-points) on 16 vCPUs (AMD EPYC).", "BoltzTraP2, band interpolation and Boltzmann transport, 2 runs (9 atoms, 9 bands): 10 s (258 irreducible k-points) and 12 s (100 irreducible k-points) on 4 vCPUs (AMD EPYC).", "Together these used 16 vCPU-minutes."]}}